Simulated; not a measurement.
{"formula": "Rh2IrS6", "space_group": "C2/m", "property": "orbital make-up of the electronic states", "method": {"name": "r²SCAN, with Löwdin's projections of the states", "program": "our DFT code", "known_error": "In our tests on 61 crystals, our DFT code and VASP agreed within 0.05 eV on a centre and 1 point on a share nine times in ten, but another choice of orbitals often changes a share by 10 to 60% of itself, and typically moves a centre by 0.1 eV, or by 0.3 for an early metal's d and 0.7 for a metal's p."}, "notes": ["Our DFT code projects the states on free atoms' orbitals, made orthogonal by Löwdin's method, and our own script averages over energy, so counts and shares are approximate.", "A shell's centre is the mean energy of the middle 80% of its filled states, over all its element's atoms, and its marks are the means around their 10% and 90% points. Its count includes its share of the bonds, so a formally empty shell has one too.", "Energies are from the Fermi level, and states are counted down to −12 eV, or −17 for S 3p. A shell may have gaps between its marks, so its centre is a mean and needn't be a level. Weight in a distant band can pull a mark far out, and the centre too.", "Densities of states are of both spins, and are converged to about 5%, except beside narrow peaks and in dips. Those at the Fermi level are averaged over about 0.1 eV, so beside a steep edge they take in its tail.", "The rest of the states lies in shells that aren't named, such as most elements' outer s, or in no orbital, as between the atoms. Most metals' empty p shells aren't projected on, so their neighbours' counts and shares take in part of that weight.", "These states are calculated without spin–orbit coupling, which would split Ir 5d."], "values": {"filled_shells": {"Rh 4d": {"electrons_per_atom": 7.8, "centre_eV": -3.42, "lower_mark_eV": -6.3, "upper_mark_eV": -1.5}, "Ir 5d": {"electrons_per_atom": 7.5, "centre_eV": -4.28, "lower_mark_eV": -7.3, "upper_mark_eV": -2.1}, "S 3p": {"electrons_per_atom": 4.3, "centre_eV": -4.75, "lower_mark_eV": -7.6, "upper_mark_eV": -1.5}}, "states_at_the_fermi_level_per_eV_per_atom": 0.25, "mean_states_per_eV_per_atom_in_ranges_from_the_fermi_level": {"−1.5 to 0 eV": 0.36, "−0.3 to 0 eV": 0.18, "0 to 0.3 eV": 0.32, "0 to 1.5 eV": 0.47}, "shares_at_the_fermi_level_percent": {"S 3p": 55, "Rh 4d": 25, "Ir 5d": 10, "the rest": 11}, "states_at_the_fermi_level_per_eV_per_atom_of_its_element": {"Rh 4d": 0.28, "Ir 5d": 0.22, "S 3p": 0.2}}, "structure": {"cell": {"a": 17.717, "b": 3.557, "c": 4.673, "beta": 90.18}, "sites": [["Rh", "4i", 0.3403, 0, 0.5124], ["Ir", "2a", 0, 0, 0], ["S", "4i", 0.1222, 0, 0.1973], ["S", "4i", 0.2191, 0, 0.7413], ["S", "4i", 0.4594, 0, 0.2978]], "relaxed_in": "r²SCAN", "starting_structure": "a calculated one from the Open Quantum Materials Database"}, "ground_state": {"method": "r²SCAN", "program": "our DFT code", "energy_above_hull_meV_per_atom": 43, "magnetic_order": "none"}, "notes_on_the_results": {"notes": ["Within 1.5 eV of the Fermi level the density of states, per eV and atom and averaged over about 0.1 eV, is highest (0.82) at +1.30 eV. Within 1.5 eV of the Fermi level it is lowest (0.13) at −0.60 eV."]}, "run_times": {"this_property": ["Our DFT code, r²SCAN single point with density of states (9 atoms, 800 k-points, 5,054-point k-mesh for the density of states): 2.0 min on 16 vCPUs (Intel Xeon)."]}}